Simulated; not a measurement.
{"formula": "Ti3AlC2", "space_group": "P6_3/mmc", "property": "sound speeds, the Debye temperature, and rough estimates of the thermal conductivity", "method": {"name": "Christoffel's equation for sound, starting from the crystal as relaxed in RPBE", "program": "dft", "run_in": "RPBE", "by_quantity": ["Debye temperature, longitudinal speed of sound, transverse speed of sound: RPBE, from the elastic constants"], "in_general": "The elastic constants, from strained cells in the ground state's own method, give the speeds and the Debye temperature. Cahill's model gives the conductivity of a glass, and Slack's formula a rough one for the crystal, with no scattering calculated and the anharmonicity guessed from Poisson's ratio. In our test on 51 measured crystals, with r²SCAN's elastic constants, Slack's was typically off by a factor of 2.6, either way. The ground state's own program gives the stresses. Our own scripts fit the elastic constants to them, and apply the published formulas."}, "structure": {"cell": {"a": 3.098, "c": 18.798}, "sites": [["Ti", "2a", 0, 0, 0], ["Ti", "4f", "1/3", "2/3", 0.1266], ["Al", "2b", 0, 0, 0.25], ["C", "4f", "1/3", "2/3", 0.5693]], "relaxed_in": "RPBE", "starting_structure": "a calculated one from the Materials Project"}, "values": {"longitudinal_sound_speed_of_a_polycrystal_in_km/s": 8.72, "shear_sound_speed_of_a_polycrystal_in_km/s": 5.45, "Debye_mean_of_the_sound_speeds_in_km/s": 6.0, "highest_sound_speed_in_any_direction_in_km/s": 9.08, "lowest_sound_speed_in_any_direction_in_km/s": 5.24, "acoustic_impedance_of_a_polycrystal_in_MRayl": 36.1, "Debye_temperature_from_the_elastic_constants_in_K": 759, "least_lattice_thermal_conductivity_at_300_K_by_Cahill's_model_in_W/(m_K)": 1.43, "lattice_thermal_conductivity_at_300_K_by_Slack's_formula_in_W/(m_K)": null}, "notes_on_the_results": {"notes": ["Sound, from the elastic constants by the DFT code's RPBE: in a polycrystal 8.72 km/s lengthwise and 5.45 in shear, from a bulk modulus of 151 GPa, a shear modulus of 123 GPa and a density of 4.14 g/cm³. Its acoustic impedance is 36.1 MRayl.", "The three waves' speeds in km/s are 9.08, 5.70 and 5.24 along a; 8.28, 5.24 and 5.24 along c. Over all directions they range from 5.24 to 9.08.", "Debye temperature: 759 K, from a mean speed of 6.00 km/s, which is over the single crystal's directions and weights the slowest waves most.", "Cahill's model gives 1.43 W/(m K) at 300 K for the conductivity that its lattice would have as a glass, which is roughly the least that it could have.", "In RPBE it is a metal, whose electrons carry and scatter heat, so Slack's estimate is left out."]}, "run_times": {"this_calculation": ["RPBE relaxation in a fixed cell for the elastic constants, 4 runs (12 atoms, 1,936 k-points): from 12 s to 54 s (both of those: 4 steps) on 16 vCPUs (AMD EPYC), summing to 2.2 min."]}}